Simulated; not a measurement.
{"formula": "Cs4Mn3Cl10", "space_group": "I4/mmm", "property": "orbital make-up of the electronic states", "method": {"name": "r²SCAN+U+rVV10 (U = 1.7 eV on Mn), with Löwdin's projections of the states", "program": "our DFT code", "known_error": "In our tests on eleven compounds of Cr to Ni, VASP's U, which acts on other orbitals than our DFT code's, gave the d states 1 to 9 points more of the valence edge, in one made the lowest empty state another band's, and moved the d states' centre up by up to 0.4 eV and the anion's p down by up to 0.6 in the five where those were compared, while another choice of orbitals often changes a share by 10 to 60% of itself."}, "notes": ["Our DFT code projects the states on free atoms' orbitals, made orthogonal by Löwdin's method, and our own script averages over energy, so counts and shares are approximate.", "A shell's centre is the mean energy of the middle 80% of its filled states, over all its element's atoms, and its marks are the means around their 10% and 90% points. Its count includes its share of the bonds, so a formally empty shell has one too.", "Energies are from the valence-band top, and states are counted down to −12 eV, or −17 for Cs 5p and Cl 3p. A shell may have gaps between its marks, so its centre is a mean and needn't be a level. Weight in a distant band can pull a mark far out, and the centre too.", "The U lowers the filled states of the shell that it acts on and raises the empty ones, so these figures depend on its size.", "The shares of the highest filled and the lowest empty state are means over any states that are degenerate with them. Those within 0.3 eV can differ, since a flatter band nearby can outweigh that state.", "The rest of the states lies in shells that aren't named, such as most elements' outer s, or in no orbital, as between the atoms. At the lowest empty state it is so large that the named shells are a poor description. Most metals' empty p shells aren't projected on, so their neighbours' counts and shares take in part of that weight.", "The empty d shell of Cs isn't projected on, so the other atoms' shares take in part of that weight.", "These states are calculated without spin–orbit coupling, which would split Cs 5p.", "The remaining notes are on the crystal's structure and ground state.", "In our tests on five chlorides and bromides, the gap in r²SCAN with a U was up to 1.5 eV too narrow.", "r²SCAN+U+rVV10 can choose the wrong magnetic order, or give one to a crystal that really has none."], "structure": {"cell": {"a": 5.099, "c": 37.121}, "sites": [["Cs", "4e", 0, 0, 0.2987], ["Cs", "4e", 0, 0, 0.4322], ["Mn", "2a", 0, 0, 0], ["Mn", "4e", 0, 0, 0.1381], ["Cl", "4c", 0, 0.5, 0], ["Cl", "4e", 0, 0, 0.0686], ["Cl", "4e", 0, 0, 0.2056], ["Cl", "8g", 0, 0.5, 0.1363]], "relaxed_in": "r²SCAN+U+rVV10 (U = 1.7 eV on Mn)", "starting_structure": "a calculated one from the Alexandria database"}, "values": {"filled_shells": {"Cs 5p": {"electrons_per_atom": 6.0, "centre_eV": -6.27, "lower_mark_eV": -6.5, "upper_mark_eV": -5.7}, "Mn 3d": {"electrons_per_atom": 5.2, "centre_eV": -2.5, "lower_mark_eV": -3.7, "upper_mark_eV": -0.5}, "Cl 3p": {"electrons_per_atom": 5.7, "centre_eV": -1.68, "lower_mark_eV": -3.6, "upper_mark_eV": -0.6}}, "shares_within_0.3_eV_of_the_valence_band_top_percent": {"Cl 3p": 62, "Mn 3d": 35, "the rest": 3}, "shares_within_0.3_eV_of_the_conduction_band_bottom_percent": {"Mn 3d": 82, "Cl 3p": 3, "the rest": 16}, "shares_of_the_highest_filled_state_percent": {"Cl 3p": 67, "Mn 3d": 31, "the rest": 2}, "shares_of_the_lowest_empty_state_percent": {"Mn 3d": 12, "Cl 3p": 2, "the rest": 85}}, "ground_state": {"method": "r²SCAN+U+rVV10", "program": "our DFT code", "energy_above_hull_meV_per_atom": 2, "magnetic_order": "antiferromagnetic"}, "notes_on_the_results": {"notes": ["The highest energy at which Cs 5p holds most of the states is −5.96 eV, and the next band begins 1.20 eV above that."]}, "run_times": {"this_property": ["Our DFT code, r²SCAN+U+rVV10 single point with density of states (34 atoms, 4×4×4 k-mesh, 8×8×8 k-mesh for the density of states, spin-polarised): 5.2 min on 16 vCPUs (Intel Xeon)."]}}